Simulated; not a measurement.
{"material": "β-In₀.₂₅Ga₁.₇₅O₃/β-Al₀.₇₅In₀.₂₅GaO₃ on β-Ga₂O₃(−201)", "family": "junctions of β-Ga₂O₃'s alloys", "design": {"substrate": "beta-Ga2O3", "face": "-201", "first": "beta-In0.25Ga1.75O3", "second": "beta-Al0.75In0.25GaO3"}, "junction": "β-In₀.₂₅Ga₁.₇₅O₃/β-Al₀.₇₅In₀.₂₅GaO₃ on β-Ga₂O₃(−201)", "structure": "β-gallia", "substrate": "β-Ga₂O₃", "face": "(−201)", "method": {"program": "dft", "version": "0.2.0 for most permittivities and relaxations of superlattices", "settings": "PAW at 520 eV. Each layer is relaxed in r²SCAN as a strained bulk crystal. Its band edges are those of a dielectric-dependent hybrid, which is PBE0 with its share of exact exchange set once to the inverse of the layer's electronic permittivity in r²SCAN. r²SCAN adds the shifts from a finer k-mesh and from spin–orbit coupling. The potentials at the atoms of an r²SCAN superlattice line up the two layers, whose middles are held while the interfaces relax, and the barriers are the mean of its two interfaces'."}, "check_against_measurements": {"summary": "The barrier for electrons was compared with 10 measured junctions of β-(Al,Ga)₂O₃ on β-Ga₂O₃ (Bhuiyan et al., 2020, 2021 and 2023; Wakabayashi et al., 2018), each a valence offset from photoemission plus measured gaps, with up to 52% Al, which was rounded to eighths. Its mean error was 0.07 eV in a value and 0.12 eV in a change between two junctions, but nine of the ten come from one laboratory and are uncertain by 0.15 to 0.2 eV, and four are on (100), which isn't offered here since its calculated value depends by up to 0.2 eV on where the alloy's cell is cut. The barrier for holes, on which the type of alignment rests, failed its check, and the face's effect, alloys with In or more Al, other substrates and the gaps are unchecked.", "properties": {"barrier for electrons": {"bar": "met", "least_change_taken_as_resolved": "0.2 eV"}}, "failed": {"barrier for holes": "an error in a change of 0.133 eV, against a bar of 0.06 and 0.125 for predicting no change"}}, "warnings": "An alloy is one small ordered cell, the interfaces are undoped, and the atoms don't vibrate. Whether a layer could be grown, or would relax its strain, separate or take another structure, is untested.", "definitions": "The barrier for electrons is the second layer's conduction edge less the first's, and that for holes is the first's valence edge less the second's. Of the four methods, the last is the result, and the only one that the check against measurements speaks of. The substrate only sets the lattice in the plane. Strain is positive under tension, against a lattice that in an alloy is interpolated linearly between calculated ones.", "barriers_from_the_first_layer_into_the_second_eV": {"r²SCAN": {"electrons": 0.513, "holes": -0.059}, "HSE06": {"electrons": 0.472, "holes": -0.055}, "dielectric-dependent hybrid": {"electrons": 0.56, "holes": 0.096}, "that hybrid with spin–orbit coupling": {"electrons": 0.56, "holes": 0.096}}, "calculated_alignment": "between straddling and staggered, as one barrier is under 0.1 eV", "layers": [{"material": "β-In₀.₂₅Ga₁.₇₅O₃", "is_an_ordered_model_of_an_alloy": true, "strains_along_the_cell_vectors_in_the_plane_percent": [-1.73, -1.52], "principal_strains_in_the_plane_percent": [-1.73, -1.52], "strain_along_the_growth_percent": 1.47, "mean_bonds_A": {"In–O": 2.131, "Ga–O": 1.998, "Ga–O in tetrahedra": 1.841}, "electronic_permittivity_r2scan": 3.8, "share_of_exact_exchange": 0.263, "orbitals_of_the_edges_r2scan": {"valence": {"O 2p": 0.982, "Ga 4p": 0.005, "Ga 3d": 0.007}, "conduction": {"O 2s": 0.312, "O 2p": 0.015, "In 5s": 0.106, "Ga 4s": 0.551, "Ga 4p": 0.015}}, "gap_eV": {"r²SCAN": 2.869, "HSE06": 4.012, "dielectric-dependent hybrid": 4.871, "that hybrid with spin–orbit coupling": 4.871}, "structure_before_relaxing_A": {"symbols": ["O", "O", "O", "O", "O", "O", "O", "O", "O", "O", "O", "O", "In", "Ga", "Ga", "Ga", "Ga", "Ga", "Ga", "Ga"], "cell": [[14.736743, 0.0, 0.0], [0.0, 3.039, 0.0], [3.49554, 0.0, 4.776452]], "positions": [[3.307989, 0.0, 1.03649], [10.67636, 1.5195, 1.03649], [13.0742, 0.0, 1.050819], [5.705828, 1.5195, 1.050819], [8.235743, 0.0, 1.26576], [15.604115, 1.5195, 1.26576], [9.99654, 0.0, 3.510692], [2.628169, 1.5195, 3.510692], [5.158084, 0.0, 3.725632], [12.526455, 1.5195, 3.725632], [14.924294, 0.0, 3.739962], [7.555923, 1.5195, 3.739962], [5.031466, 0.0, 0.028659], [12.399838, 1.5195, 0.028659], [13.200817, 0.0, 4.747793], [5.832445, 1.5195, 4.747793], [14.756219, 0.0, 1.838934], [7.387848, 1.5195, 1.838934], [3.476064, 0.0, 2.937518], [10.844436, 1.5195, 2.937518]]}, "structure_after_relaxing_A": {"symbols": ["O", "O", "O", "O", "O", "O", "O", "O", "O", "O", "O", "O", "In", "Ga", "Ga", "Ga", "Ga", "Ga", "Ga", "Ga"], "cell": [[14.736743, 0.0, 0.0], [0.0, 3.039, 0.0], [3.434852, 0.0, 4.799467]], "positions": [[3.158872, 0.0, 1.077768], [10.693523, 1.5195, 0.992275], [13.031119, 0.0, 1.060572], [5.746108, 1.5195, 1.242337], [8.277822, -0.0, 1.256624], [15.507452, 1.5195, 1.295759], [10.113248, -0.0, 3.423525], [2.555837, 1.5195, 3.535228], [5.003913, 0.0, 3.806864], [12.551411, 1.5195, 3.733213], [14.893311, -0.0, 3.752613], [7.410018, 1.5195, 3.72015], [5.070134, -0.0, 0.001222], [12.417858, 1.5195, -0.011127], [13.17319, 0.0, 4.773015], [5.647355, 1.5195, 4.807818], [14.676385, 0.0, 1.891449], [7.440433, 1.5195, 1.869412], [3.389092, -0.0, 2.931362], [10.958874, 1.5195, 2.834595]]}}, {"material": "β-Al₀.₇₅In₀.₂₅GaO₃", "is_an_ordered_model_of_an_alloy": true, "strains_along_the_cell_vectors_in_the_plane_percent": [-0.35, 0.07], "principal_strains_in_the_plane_percent": [-0.35, 0.07], "strain_along_the_growth_percent": 0.08, "mean_bonds_A": {"In–O": 2.132, "Al–O": 1.95, "Ga–O in tetrahedra": 1.846}, "electronic_permittivity_r2scan": 3.5, "share_of_exact_exchange": 0.286, "orbitals_of_the_edges_r2scan": {"valence": {"O 2p": 0.982, "Ga 3d": 0.009}, "conduction": {"O 2s": 0.293, "O 2p": 0.071, "In 5s": 0.152, "Al 3s": 0.124, "Ga 4s": 0.344, "Ga 4p": 0.009}}, "gap_eV": {"r²SCAN": 3.323, "HSE06": 4.428, "dielectric-dependent hybrid": 5.526, "that hybrid with spin–orbit coupling": 5.527}, "structure_before_relaxing_A": {"symbols": ["O", "O", "O", "O", "O", "O", "O", "O", "O", "O", "O", "O", "In", "Al", "Al", "Al", "Ga", "Ga", "Ga", "Ga"], "cell": [[14.736743, 0.0, 0.0], [0.0, 3.039, 0.0], [3.422588, 0.0, 4.676211]], "positions": [[3.292158, 0.0, 1.014738], [10.66053, 1.5195, 1.014738], [13.05815, 0.0, 1.028766], [5.689778, 1.5195, 1.028766], [8.216411, 0.0, 1.239196], [15.584782, 1.5195, 1.239196], [9.942921, 0.0, 3.437015], [2.574549, 1.5195, 3.437015], [5.101181, 0.0, 3.647445], [12.469553, 1.5195, 3.647445], [14.867173, 0.0, 3.661473], [7.498801, 1.5195, 3.661473], [5.031028, 0.0, 0.028057], [12.3994, 1.5195, 0.028057], [13.128303, 0.0, 4.648154], [5.759931, 1.5195, 4.648154], [14.728133, 0.0, 1.800341], [7.359761, 1.5195, 1.800341], [3.431198, 0.0, 2.87587], [10.79957, 1.5195, 2.87587]]}, "structure_after_relaxing_A": {"symbols": ["O", "O", "O", "O", "O", "O", "O", "O", "O", "O", "O", "O", "In", "Al", "Al", "Al", "Ga", "Ga", "Ga", "Ga"], "cell": [[14.736743, 0.0, 0.0], [0.0, 3.039, 0.0], [3.466158, 0.0, 4.676155]], "positions": [[3.111278, 0.0, 1.039505], [10.739568, 1.5195, 0.947756], [13.016521, 0.0, 0.985783], [5.78249, 1.5195, 1.181574], [8.375839, 0.0, 1.210131], [15.530991, 1.5195, 1.225555], [10.169881, 0.0, 3.357777], [2.509757, 1.5195, 3.48436], [4.998786, 0.0, 3.752545], [12.622782, 1.5195, 3.706159], [14.904583, 0.0, 3.676283], [7.354487, 1.5195, 3.623778], [5.032727, 0.0, -0.010642], [12.382154, 1.5195, -0.012887], [13.26635, 0.0, 4.659876], [5.660214, 1.5195, 4.67245], [14.67696, 0.0, 1.803752], [7.489216, 1.5195, 1.767479], [3.36806, 0.0, 2.897434], [11.036377, 1.5195, 2.792878]]}}], "superlattice": {"thicknesses_A": {"β-Al₀.₇₅In₀.₂₅GaO₃": 14.0, "β-In₀.₂₅Ga₁.₇₅O₃": 14.4}, "atoms_held": [1, 4, 7, 10, 13, 16, 19, 22, 25, 28, 31, 34, 37, 40, 43, 46, 49, 52, 55, 58, 61, 64, 67, 70, 73, 76, 79, 82, 85, 88, 91, 94, 97, 100, 103, 106, 109, 112, 115, 118], "structure_before_relaxing_A": {"symbols": ["O", "O", "O", "O", "O", "O", "O", "O", "O", "O", "O", "O", "O", "O", "O", "O", "O", "O", "O", "O", "O", "O", "O", "O", "O", "O", "O", "O", "O", "O", "O", "O", "O", "O", "O", "O", "In", "In", "In", "Al", "Al", "Al", "Al", "Al", "Al", "Al", "Al", "Al", "Ga", "Ga", "Ga", "Ga", "Ga", "Ga", "Ga", "Ga", "Ga", "Ga", "Ga", "Ga", "O", "O", "O", "O", "O", "O", "O", "O", "O", "O", "O", "O", "O", "O", "O", "O", "O", "O", "O", "O", "O", "O", "O", "O", "O", "O", "O", "O", "O", "O", "O", "O", "O", "O", "O", "O", "In", "In", "In", "Ga", "Ga", "Ga", "Ga", "Ga", "Ga", "Ga", "Ga", "Ga", "Ga", "Ga", "Ga", "Ga", "Ga", "Ga", "Ga", "Ga", "Ga", "Ga", "Ga", "Ga"], "cell": [[14.736743, 0.0, 0.0], [0.0, 3.039, 0.0], [5.966287, 0.0, 28.426866]], "positions": [[3.111277, 0.0, 1.039505], [6.577435, 0.0, 5.71566], [10.043593, 0.0, 10.391815], [10.739567, 1.5195, 0.947756], [14.205725, 1.5195, 5.623911], [2.93514, 1.5195, 10.300066], [13.01652, 0.0, 0.985783], [1.745935, 0.0, 5.661938], [5.212093, 0.0, 10.338093], [5.782489, 1.5195, 1.181574], [9.248647, 1.5195, 5.857729], [12.714805, 1.5195, 10.533884], [8.375838, 0.0, 1.210131], [11.841996, 0.0, 5.886286], [15.308154, 0.0, 10.562441], [0.794247, 1.5195, 1.225555], [4.260405, 1.5195, 5.90171], [7.726563, 1.5195, 10.577865], [10.16988, 0.0, 3.357777], [13.636038, 0.0, 8.033932], [17.102196, 0.0, 12.710087], [2.509756, 1.5195, 3.48436], [5.975914, 1.5195, 8.160515], [9.442072, 1.5195, 12.83667], [4.998785, 0.0, 3.752545], [8.464943, 0.0, 8.4287], [11.931101, 0.0, 13.104855], [12.622781, 1.5195, 3.706159], [16.088939, 1.5195, 8.382314], [4.818354, 1.5195, 13.058469], [14.904582, 0.0, 3.676283], [3.633997, 0.0, 8.352438], [7.100155, 0.0, 13.028593], [7.354486, 1.5195, 3.623778], [10.820644, 1.5195, 8.299933], [14.286802, 1.5195, 12.976088], [10.999013, 0.0, 28.416224], [8.498884, 0.0, 4.665513], [11.965042, 0.0, 9.341668], [18.34844, 1.5195, 28.413979], [1.111568, 1.5195, 4.663268], [4.577726, 1.5195, 9.339423], [13.266349, 0.0, 4.659876], [1.995764, 0.0, 9.336031], [5.461922, 0.0, 14.012186], [5.660213, 1.5195, 4.67245], [9.126371, 1.5195, 9.348605], [12.592529, 1.5195, 14.02476], [14.676959, 0.0, 1.803752], [3.406374, 0.0, 6.479907], [6.872532, 0.0, 11.156062], [7.489215, 1.5195, 1.767479], [10.955373, 1.5195, 6.443634], [14.421531, 1.5195, 11.119789], [3.368059, 0.0, 2.897434], [6.834217, 0.0, 7.573589], [10.300375, 0.0, 12.249744], [11.036376, 1.5195, 2.792878], [14.502534, 1.5195, 7.469033], [3.231949, 1.5195, 12.145188], [13.557346, 0.0, 15.106233], [16.992198, 0.0, 19.9057], [5.690307, 0.0, 24.705167], [6.355254, 1.5195, 15.02074], [9.790106, 1.5195, 19.820207], [13.224958, 1.5195, 24.619674], [8.69285, 0.0, 15.089037], [12.127702, 0.0, 19.888504], [15.562554, 0.0, 24.687971], [16.144582, 1.5195, 15.270802], [4.842691, 1.5195, 20.070269], [8.277543, 1.5195, 24.869736], [3.939553, 0.0, 15.285089], [7.374405, 0.0, 20.084556], [10.809257, 0.0, 24.884023], [11.169183, 1.5195, 15.324224], [14.604035, 1.5195, 20.123691], [18.038887, 1.5195, 24.923158], [5.774979, 0.0, 17.45199], [9.209831, 0.0, 22.251457], [12.644683, 0.0, 27.050924], [12.954311, 1.5195, 17.563693], [16.389163, 1.5195, 22.36316], [19.824015, 1.5195, 27.162627], [15.402387, 0.0, 17.835329], [18.837239, 0.0, 22.634796], [7.535348, 0.0, 27.434263], [8.213142, 1.5195, 17.761678], [11.647994, 1.5195, 22.561145], [15.082846, 1.5195, 27.360612], [10.555042, 0.0, 17.781078], [13.989894, 0.0, 22.580545], [17.424746, 0.0, 27.380012], [17.808492, 1.5195, 17.748615], [6.506601, 1.5195, 22.548082], [9.941453, 1.5195, 27.347549], [15.468608, 0.0, 14.029687], [4.166717, 0.0, 18.829154], [7.601569, 0.0, 23.628621], [8.079589, 1.5195, 14.017338], [11.514441, 1.5195, 18.816805], [14.949293, 1.5195, 23.616272], [8.834921, 0.0, 18.80148], [12.269773, 0.0, 23.600947], [15.704625, 0.0, 28.400414], [16.045829, 1.5195, 18.836283], [19.480681, 1.5195, 23.63575], [2.212503, 1.5195, 0.008351], [10.338116, 0.0, 15.919914], [13.772968, 0.0, 20.719381], [17.20782, 0.0, 25.518848], [17.838907, 1.5195, 15.897877], [6.537016, 1.5195, 20.697344], [9.971868, 1.5195, 25.496811], [13.787566, 0.0, 16.959827], [17.222418, 0.0, 21.759294], [5.920527, 0.0, 26.558761], [6.620605, 1.5195, 16.86306], [10.055457, 1.5195, 21.662527], [13.490309, 1.5195, 26.461994]]}, "structure_after_relaxing_A": {"symbols": ["O", "O", "O", "O", "O", "O", "O", "O", "O", "O", "O", "O", "O", "O", "O", "O", "O", "O", "O", "O", "O", "O", "O", "O", "O", "O", "O", "O", "O", "O", "O", "O", "O", "O", "O", "O", "In", "In", "In", "Al", "Al", "Al", "Al", "Al", "Al", "Al", "Al", "Al", "Ga", "Ga", "Ga", "Ga", "Ga", "Ga", "Ga", "Ga", "Ga", "Ga", "Ga", "Ga", "O", "O", "O", "O", "O", "O", "O", "O", "O", "O", "O", "O", "O", "O", "O", "O", "O", "O", "O", "O", "O", "O", "O", "O", "O", "O", "O", "O", "O", "O", "O", "O", "O", "O", "O", "O", "In", "In", "In", "Ga", "Ga", "Ga", "Ga", "Ga", "Ga", "Ga", "Ga", "Ga", "Ga", "Ga", "Ga", "Ga", "Ga", "Ga", "Ga", "Ga", "Ga", "Ga", "Ga", "Ga"], "cell": [[14.736743, 0.0, 0.0], [0.0, 3.039, 0.0], [5.966287, 0.0, 28.426866]], "positions": [[3.153888, 0.0, 1.043929], [6.577435, 0.0, 5.71566], [10.052341, 0.0, 10.387107], [10.780109, 1.5195, 0.93617], [14.205725, 1.5195, 5.623911], [2.933399, 1.5195, 10.30378], [13.028262, 0.0, 0.951718], [1.745935, 0.0, 5.661938], [5.213521, 0.0, 10.336158], [5.759577, 1.5195, 1.174506], [9.248647, 1.5195, 5.857729], [12.714558, 1.5195, 10.549829], [8.322625, -0.0, 1.226224], [11.841996, 0.0, 5.886286], [15.301113, -0.0, 10.56394], [0.759403, 1.5195, 1.251353], [4.260405, 1.5195, 5.90171], [7.730257, 1.5195, 10.586054], [10.16513, -0.0, 3.345111], [13.636038, 0.0, 8.033932], [17.074436, -0.0, 12.713851], [2.510996, 1.5195, 3.482479], [5.975914, 1.5195, 8.160515], [9.493462, 1.5195, 12.820075], [5.004558, 0.0, 3.756865], [8.464943, 0.0, 8.4287], [11.955438, 0.0, 13.133521], [12.62375, 1.5195, 3.701088], [16.088939, 1.5195, 8.382314], [4.778189, 1.5195, 13.083057], [14.901606, -0.0, 3.686056], [3.633997, 0.0, 8.352438], [7.044468, -0.0, 13.035459], [7.347013, 1.5195, 3.637063], [10.820644, 1.5195, 8.299933], [14.301952, 1.5195, 13.005903], [11.022013, 0.0, 28.382876], [8.498884, 0.0, 4.665513], [11.971914, 0.0, 9.344786], [18.381588, 1.5195, 28.376313], [1.111568, 1.5195, 4.663268], [4.578764, 1.5195, 9.343902], [13.266024, -0.0, 4.664887], [1.995764, 0.0, 9.336031], [5.410578, -0.0, 14.040092], [5.66139, 1.5195, 4.680654], [9.126371, 1.5195, 9.348605], [12.6057, 1.5195, 14.057748], [14.652707, -0.0, 1.821376], [3.406374, 0.0, 6.479907], [6.870081, -0.0, 11.161606], [7.450124, 1.5195, 1.78595], [10.955373, 1.5195, 6.443634], [14.424041, 1.5195, 11.146215], [3.37692, 0.0, 2.901545], [6.834217, 0.0, 7.573589], [10.34623, 0.0, 12.239852], [11.037241, 1.5195, 2.784335], [14.502534, 1.5195, 7.469033], [3.206859, 1.5195, 12.153894], [13.517, -0.0, 15.10206], [16.992198, 0.0, 19.9057], [5.681124, -0.0, 24.711355], [6.319255, 1.5195, 15.030962], [9.790106, 1.5195, 19.820207], [13.226883, 1.5195, 24.616198], [8.689709, -0.0, 15.117151], [12.127702, 0.0, 19.888504], [15.560286, -0.0, 24.690941], [16.168261, 1.5195, 15.277168], [4.842691, 1.5195, 20.070269], [8.277267, 1.5195, 24.853755], [3.994014, 0.0, 15.272341], [7.374405, 0.0, 20.084556], [10.816607, 0.0, 24.881573], [11.20843, 1.5195, 15.298648], [14.604035, 1.5195, 20.123691], [18.034234, 1.5195, 24.91432], [5.780278, 0.0, 17.464054], [9.209831, 0.0, 22.251457], [12.670591, 0.0, 27.046714], [12.953665, 1.5195, 17.566022], [16.389163, 1.5195, 22.36316], [19.775042, 1.5195, 27.179774], [15.396597, -0.0, 17.831759], [18.837239, 0.0, 22.634796], [7.510991, -0.0, 27.407362], [8.21173, 1.5195, 17.767159], [11.647994, 1.5195, 22.561145], [15.117456, 1.5195, 27.341223], [10.559663, 0.0, 17.769728], [13.989894, 0.0, 22.580545], [17.476565, 0.0, 27.372852], [17.816069, 1.5195, 17.735998], [6.506601, 1.5195, 22.548082], [9.926236, 1.5195, 27.316944], [15.444954, -0.0, 14.062256], [4.166717, 0.0, 18.829154], [7.594009, -0.0, 23.624781], [8.049568, 1.5195, 14.053564], [11.514441, 1.5195, 18.816805], [14.949019, 1.5195, 23.612388], [8.836147, 0.0, 18.796244], [12.269773, 0.0, 23.600947], [15.752763, 0.0, 28.373943], [16.04507, 1.5195, 18.828542], [19.480681, 1.5195, 23.63575], [2.201597, 1.5195, -0.02446], [10.36628, 0.0, 15.900725], [13.772968, 0.0, 20.719381], [17.209866, 0.0, 25.514433], [17.877417, 1.5195, 15.879763], [6.537016, 1.5195, 20.697344], [9.968996, 1.5195, 25.469355], [13.778746, -0.0, 16.956281], [17.222418, 0.0, 21.759294], [5.876067, -0.0, 26.569472], [6.619554, 1.5195, 16.870562], [10.055457, 1.5195, 21.662527], [13.513864, 1.5195, 26.453584]]}}, "run_times": ["r²SCAN relaxation of a strained layer in the DFT code, 2 runs (20 atoms): 43 to 77 s each on 16 vCPUs (AMD EPYC).", "r²SCAN bands and permittivity of a strained layer in the DFT code, 2 runs (20 atoms): 186 to 299 s each on 16 vCPUs (AMD EPYC).", "r²SCAN, HSE06, dielectric-dependent hybrid and spin–orbit levels of a strained layer in the DFT code, 2 runs (20 atoms): 43 to 80 s each on 16 vCPUs (AMD EPYC).", "r²SCAN relaxation of the superlattice (120 atoms): 240 s on 16 vCPUs (AMD EPYC)."]}